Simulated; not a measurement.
{"formula": "Ca5Ge3O11", "space_group": "P-1", "property": "surface energy and band edges", "of": {"face": "(0 0 1)", "terminations": ["half a plane of Ca, with O at 1.31 Å beneath it as cut", "2 O, with Ca at 0.26 Å, half a plane of Ca at 0.42 Å and Ge at 0.65 Å beneath it as cut"]}, "method": {"name": "r²SCAN on a slab, with HSE06 for the band edges that are marked so", "program": "dft", "known_error": "In our tests on ten faces, ionisation energies were on average 0.4 eV off in HSE06 and 0.8 in r²SCAN, and up to 1.1 and 1.7 too low (MgO), and seven faces' affinities 0.3 and 0.4 eV off on average, and up to 0.9 and 1.2; the surface energy is untested."}, "notes": ["The band edges are the crystal's own, and leave out the face's states in the gap, which either side may hold.", "The cut isn't flat, but goes round some atoms.", "The cut breaks 23.2 Ca–O (2.29 to 2.89 Å) bonds per nm², for the two new faces together.", "The slab's two sides differ, so its energy and stress are their means, and any pair of numbers is in the order of the terminations.", "The slab is bare and stoichiometric. A learned potential (PET-OMat) chose its cut and starting positions, from which r²SCAN relaxed it, with its middle held. A reconstruction may have been missed.", "The remaining notes are on the crystal's structure and ground state.", "The gap in r²SCAN is typically 20 to 30% too narrow, by our tests."], "structure": {"cell": {"a": 6.96, "b": 6.981, "c": 11.019, "alpha": 85.45, "beta": 84.47, "gamma": 77.53}, "sites": [["Ca", "2i", 0.0032, 0.0325, 0.2431], ["Ca", "2i", 0.0747, 0.4506, 0.7536], ["Ca", "2i", 0.2887, 0.7009, 0.0044], ["Ca", "2i", 0.318, 0.6743, 0.4931], ["Ca", "2i", 0.4596, 0.0947, 0.7681], ["Ge", "2i", 0.1939, 0.1828, 0.4636], ["Ge", "2i", 0.2059, 0.2142, 0.0159], ["Ge", "2i", 0.4542, 0.4263, 0.2675], ["O", "2i", 0.0107, 0.6859, 0.8946], ["O", "2i", 0.0251, 0.7118, 0.6051], ["O", "2i", 0.1319, 0.1533, 0.8766], ["O", "2i", 0.1645, 0.1579, 0.621], ["O", "2i", 0.248, 0.5779, 0.2117], ["O", "2i", 0.2834, 0.9664, 0.3873], ["O", "2i", 0.2924, 0.9941, 0.1025], ["O", "2i", 0.3658, 0.3414, 0.4237], ["O", "2i", 0.3742, 0.3612, 0.9633], ["O", "2i", 0.3991, 0.7788, 0.7956], ["O", "2i", 0.4085, 0.4274, 0.6696]], "relaxed_in": "r²SCAN", "starting_structure": "a measured one from the Crystallography Open Database", "slab": {"atoms": 76, "thickness_A": 21.9, "surface_cell": {"a": 6.98, "b": 6.96, "gamma": 102.5}}}, "values": {"mean_surface_energy_J_per_m2": 1.1, "ionisation_energy_eV": [4.03, 5.43], "electron_affinity_eV": [-0.09, 1.31], "ionisation_energy_hse06_eV": [4.76, 6.16], "electron_affinity_hse06_eV": [-0.43, 0.97], "filled_surface_states_above_valence_top_eV": 0.5, "mean_tensile_surface_stress_averaged_over_directions_N_per_m": 0.4, "outer_atoms_move_out_from_slab_middle_A": [{"Ca": -0.22}, {"O": {"least": -0.52, "greatest": 0.23}}]}, "ground_state": {"method": "r²SCAN", "program": "dft", "energy_above_hull_meV_per_atom": 10, "magnetic_order": "none"}, "run_times": {"this_property": ["The learned potential PET-OMat, first guess at the structure, which DFT may not use (38 atoms): 17 s on 4 vCPUs (AMD EPYC).", "The learned potential PET-OMat, screening and relaxations of candidate slabs, 4 runs (at most 128 atoms): from 3.8 min (1 face) to 21 min (14 faces) on 16 vCPUs (AMD EPYC), summing to 35 min.", "r²SCAN relaxation in a fixed cell, 6 runs (cell with vacuum): from 40 s (76 atoms, 6 k-points, 6 steps) to 72 s (114 atoms, 6 k-points, 7 steps) on 16 vCPUs (AMD EPYC), summing to 5.9 min.", "r²SCAN single point, 12 runs: from 8 s (38 atoms, 24 k-points) to 51 s (76 atoms, 9 k-points, cell with vacuum) on 16 vCPUs, summing to 5.1 min.", "r²SCAN single point (38 atoms, 4 k-points, cell with vacuum): 22 s on 4 vCPUs (AMD EPYC).", "r²SCAN single point with band energies, 4 runs: from 10 s (38 atoms, 18 k-points, bands at 1 k-point) to 2.0 min (114 atoms, 6 k-points, bands at 17 k-points, cell with vacuum) on 16 vCPUs (AMD EPYC), summing to 5.5 min.", "r²SCAN single point with band energies (38 atoms, 12 k-points, bands at 1 k-point): 15 s on 4 vCPUs (AMD EPYC).", "HSE06 single point with band energies (38 atoms, 12 k-points, bands at 2 k-points): 48 s on 16 vCPUs (AMD EPYC).", "HSE06 single point, 2 runs (76 atoms, 4 k-points, cell with vacuum): 32 to 33 min each on 32 vCPUs (AMD EPYC).", "HSE06 single point (38 atoms, 4 k-points, cell with vacuum): 13 min on 16 vCPUs (Intel Xeon).", "Together these used 52 vCPU-hours.", "These runs were for 3 cuts of its faces together."]}}